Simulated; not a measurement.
{"formula": "C13H11CuNO4", "space_group": "Cc", "property": "magnetic ground state among collinear orders", "method": {"name": "r²SCAN+rVV10", "program": "dft", "known_error": "On insulators without a U in our tests, it told rightly whether a magnet has a net moment or is an antiferromagnet in 124 of 135, missed measured ordered moments by 0.4 μB on average, and gave an order to 9 of 22 that really have none. Its competing phases and elements may have used any of our builds. Put on one zero, their energies agreed within 0.13 meV per atom in nine of ten, but about one magnetic run in fifty ended in another state."}, "notes": ["The moments are spins alone, and a site's is that within a sphere whose radius is about 0.4 of its atom's shortest bond.", "A label such as O1 counts that element's sites, in the structure's order.", "r²SCAN binds monovalent Cu in oxides too weakly against divalent Cu and the metal, by about 0.1 eV for each Cu atom in our test against measurement. So it makes Cu₂O unstable against CuO and Cu, though the real one is stable.", "Without a U, the gap in r²SCAN+rVV10 of a compound with moments on an open d shell can be several times too narrow."], "caution": "Some of these results are doubtful; see the notes after them.", "structure": {"cell": {"a": 6.929, "b": 28.606, "c": 5.687, "beta": 101.71}, "sites": [["N", "4a", -0.0037, 0.0837, 0.0189], ["H", "4a", 0.0577, 0.4073, 0.0952], ["H", "4a", 0.0735, 0.4783, 0.848], ["H", "4a", 0.2548, 0.2091, 0.0646], ["H", "4a", 0.1989, 0.2628, 0.7545], ["H", "4a", 0.2208, 0.4457, 0.527], ["H", "4a", 0.2763, 0.3167, 0.09], ["H", "4a", 0.2755, 0.3947, 0.7036], ["H", "4a", 0.3334, 0.3659, 0.3201], ["H", "4a", 0.4277, 0.0214, 0.8034], ["H", "4a", 0.4351, 0.2481, 0.4899], ["H", "4a", 0.472, 0.1521, 0.2732], ["Cu", "4a", 0.2202, 0.0461, 0.1293], ["C", "4a", 0.0621, 0.1622, 0.5223], ["C", "4a", 0.1124, 0.1274, 0.7089], ["C", "4a", 0.1488, 0.2037, 0.1786], ["C", "4a", 0.1958, 0.1711, 0.3666], ["C", "4a", 0.295, 0.1036, 0.7362], ["C", "4a", 0.3391, 0.2812, 0.7877], ["C", "4a", 0.3392, 0.4266, 0.6447], ["C", "4a", 0.375, 0.1457, 0.3978], ["C", "4a", 0.3834, 0.3122, 0.9771], ["C", "4a", 0.4236, 0.1133, 0.5751], ["C", "4a", 0.4136, 0.4577, 0.8607], ["C", "4a", 0.4724, 0.2727, 0.6368], ["C", "4a", 0.4732, 0.3847, 0.3537], ["O", "4a", 0.0905, 0.0269, 0.388], ["O", "4a", 0.3003, 0.4667, 0.9981], ["O", "4a", 0.3559, 0.0722, 0.8991], ["O", "4a", 0.4568, 0.0088, 0.2356]], "relaxed_in": "r²SCAN+rVV10", "starting_structure": "a measured one from the Crystallography Open Database"}, "values": {"magnetic_order": "ferromagnetic", "kind_of_order_is_decided_in_this_method": false, "net_moment_μB_per_formula_unit": 1.0, "magnetisation_T": 0.042, "site_moments_μB": {"N": 0.06, "Cu": 0.67, "O1": 0.06, "O3": 0.07}, "list_of_orders": [{"order": "spins opposed in none of the Cu–Cu pairs at 3.88 Å, none at 6.93 Å and all at 12.34 Å", "energy_meV_per_magnetic_atom": 0.0}, {"order": "parallel spins", "energy_meV_per_magnetic_atom": 0}, {"order": "spins opposed in none of the Cu–Cu pairs at 3.88 Å, all at 6.93 Å and half at 12.34 Å", "energy_meV_per_magnetic_atom": 0.0}, {"order": "spins opposed in half of the Cu–Cu pairs at 3.88 Å, none at 6.93 Å and half at 12.34 Å", "energy_meV_per_magnetic_atom": 0.3}, {"order": "spins opposed in all of the Cu–Cu pairs at 3.88 Å, none at 6.93 Å and none at 12.34 Å", "energy_meV_per_magnetic_atom": 0.7}]}, "ground_state": {"method": "r²SCAN+rVV10", "program": "dft", "energy_above_hull_meV_per_atom": 192}, "notes_on_the_results": {"notes": ["By their coarse meshes of k-points, the list's energies can be several meV off.", "The lowest orders that were compared lie within 1 meV per magnetic atom of each other, so in this method the crystal would order only below about 10 K, if at all, unless other pairs of spins couple more strongly.", "Its volume ends 6% smaller than in the measured structure from which it began. The calculation leaves out thermal and zero-point expansion.", "The magnetic order is undecided, since the lowest states are too close to rank with confidence. One of them has opposed spins and no net moment, and the values are for another.", "This is the lowest state found from ten collinear starts. The list's distances and energies, per Cu, are from rougher runs with fewer k-points, on the structure relaxed from parallel spins. With the full k-points, and relaxed only where that promised a gain, the best other state lies within 0.1 meV per Cu of it. The list leaves out further states, from +0.4 up."]}}